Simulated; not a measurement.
{"formula": "NbRe", "space_group": "Pm-3m", "property": "Bader charges", "method": {"name": "r²SCAN, with Bader's analysis of the density", "program": "our DFT code", "known_error": "In our tests on over 100 crystals, our DFT code's and VASP's mean charges of an element differed by 0.01 e in the median, and by about 0.3 e at most, in perchlorates, where our DFT code's match a calculation with all the electrons."}, "notes": ["A Bader charge is not an oxidation state: in a salt it's usually smaller, and in an alloy it also counts how the atoms share the space.", "Our own script averages the atoms' charges, and gives any maximum of the density on a bond between two like atoms of a non-metal or metalloid to those atoms.", "Electrons between the atoms, as in an electride, count as an atom's unless the density has a maximum there.", "The values leave out spin–orbit coupling."], "structure": {"cell": {"a": 3.191}, "sites": [["Nb", "1a", 0, 0, 0], ["Re", "1b", 0.5, 0.5, 0.5]], "relaxed_in": "r²SCAN", "starting_structure": "a calculated one from the Open Quantum Materials Database"}, "values": {"mean_charges_e": {"Nb": 1.15, "Re": -1.15}, "mean_basin_volumes_Å3": {"Nb": 12.7, "Re": 19.8}}, "ground_state": {"method": "r²SCAN", "program": "our DFT code", "energy_above_hull_meV_per_atom": 0, "magnetic_order": "none"}, "run_times": {"this_property": ["Our DFT code, r²SCAN single point with Bader charges (2 atoms, 6,912 k-points): 5 s on 4 vCPUs (Intel Xeon)."]}}